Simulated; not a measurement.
{"formula": "C18H28CuN6O10", "space_group": "P-1", "property": "band gap", "method": {"name": "HSE06, without phonons or spin–orbit coupling", "program": "dft", "known_error": "In our tests on nine magnetic oxides of copper, HSE06's gap was always wider than the measured one, by 1.4 eV on average."}, "notes": ["The least direct gap is taken within one spin.", "HSE06's band edges were sought on its k-mesh, at points where the ground state's bands lie at or near their edges, and where its own levels pointed to a narrower gap. So a place that symmetry doesn't fix is usually taken from those bands, and is only rough.", "Coordinates of k are in the reciprocal axes of the conventional cell.", "The remaining notes are on the crystal's structure and ground state.", "r²SCAN+rVV10 can choose the wrong magnetic order, or give one to a crystal that really has none."], "caution": "The crystal's structure or ground state is in some doubt; see the notes after the results.", "values": {"band_gap_eV": 2.22, "gap_type": "indirect, but nearly direct", "valence_top_at": "zone-boundary point k = (−0.5, 0.5, 0.5)", "conduction_bottom_at": "zone-boundary point k = (0, 0, 0.5)", "least_direct_gap_eV": 2.25, "least_direct_gap_at": "near k = (−0.18, 0.31, 0.41)", "sizes_of_the_largest_moments_within_atomic_spheres_μB": {"Cu": 0.7}}, "structure": {"cell": {"a": 6.043, "b": 6.921, "c": 15.521, "alpha": 99.83, "beta": 97.65, "gamma": 116.42}, "sites": [["N", "2i", 0.014, 0.2243, 0.4335], ["N", "2i", 0.2292, 0.2212, 0.1172], ["N", "2i", 0.2427, 0.1408, 0.9252], ["H", "2i", 0.2022, 0.7002, 0.0702], ["H", "2i", 0.2047, 1.0084, 0.2004], ["H", "2i", 0.2067, 0.2543, 0.2554], ["H", "2i", 0.1951, 0.657, 0.9661], ["H", "2i", 0.2194, 0.8669, 0.8359], ["H", "2i", 0.2327, 0.0785, 0.7845], ["H", "2i", 0.2199, 0.3667, 0.1218], ["H", "2i", 0.252, 0.2896, 0.9205], ["H", "2i", 0.3923, 0.747, 0.3376], ["H", "2i", 0.3848, 0.8145, 0.5017], ["H", "2i", 0.407, 0.3805, 0.5721], ["H", "2i", 0.4171, 0.2659, 0.1237], ["H", "2i", 0.4004, 0.457, 0.7351], ["H", "2i", 0.4219, 0.1696, 0.9526], ["Cu", "1a", 0, 0, 0], ["C", "2i", 0.0103, 0.2747, 0.5286], ["C", "2i", 0.004, 0.3632, 0.7077], ["C", "2i", -0.0006, 0.4162, 0.8056], ["C", "2i", 0.1354, 0.1268, 0.1916], ["C", "2i", 0.1529, -0.0103, 0.8339], ["C", "2i", 0.2186, 0.7167, 0.3586], ["C", "2i", 0.2167, 0.7581, 0.4489], ["C", "2i", 0.234, 0.352, 0.593], ["C", "2i", 0.2296, 0.3969, 0.683], ["O", "2i", 0.179, 0.8285, 0.6229], ["O", "2i", 0.213, 0.6349, 0.176], ["O", "2i", 0.2108, 0.2362, 0.4152], ["O", "2i", 0.2096, 0.5095, 0.8631], ["O", "2i", 0.2259, 0.7715, 0.0201]], "relaxed_in": "r²SCAN+rVV10", "starting_structure": "a measured one from the Crystallography Open Database"}, "ground_state": {"method": "r²SCAN+rVV10", "program": "dft", "energy_above_hull_meV_per_atom": 254, "band_gap_eV": 0.65, "magnetic_order": "ferromagnetic", "kind_of_order_is_decided_in_this_method": false}, "notes_on_the_results": {"notes": ["Both edges belong to the majority spin.", "The remaining notes are on the crystal's structure and ground state.", "The magnetic order is undecided, since the lowest states are too close to rank with confidence."]}, "run_times": {"this_property": ["HSE06 single point with band energies (63 atoms, 18 k-points, bands at 9 k-points, spin-polarised): 1.8 min on 32 vCPUs (Intel Xeon)."]}}